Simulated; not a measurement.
{"formula": "CsKC2", "space_group": "Pnma", "property": "spin–orbit splittings at the band edges", "method": {"name": "r²SCAN with spin–orbit coupling", "program": "dft", "known_error": "In our tests on 11 semiconductors with no atom heavier than tellurium, r²SCAN's split-off energies were typically 5% under the measured ones (in Carrier and Wei, arXiv:cond-mat/0403409), while its gaps are usually too narrow, and its spin splittings have had only one test against measurement (Sakano et al., arXiv:1205.3005)."}, "notes": ["The bands, and so the gap, were made self-consistent with spin–orbit coupling, with no atom moved.", "The crystal has an inversion, which with time reversal keeps every level twofold, so no band's spins are split.", "Coordinates of k are in the reciprocal axes of the conventional cell.", "The remaining notes are on the crystal's structure and ground state.", "The gap in r²SCAN is typically 20 to 30% too narrow, by our tests."], "structure": {"cell": {"a": 8.251, "b": 5.966, "c": 8.858}, "sites": [["Cs", "4c", 0.0155, 0.25, 0.183], ["K", "4c", 0.1392, 0.25, 0.5948], ["C", "8d", 0.2203, 0.6445, 0.4027]], "relaxed_in": "r²SCAN", "starting_structure": "a calculated one from the Materials Project"}, "values": {"r²SCAN_gap_without_the_coupling_eV": 3.88, "r²SCAN_gap_with_the_coupling_eV": 3.87, "valence_top_at": "near k = (0, 0.42, 0)", "conduction_bottom_at": "near k = (0, 0.48, 0.29)", "valence_spin_splitting_meV": 0, "valence_spin_splitting_coefficient_α_eV_Å": 0, "conduction_spin_splitting_meV": 0, "conduction_spin_splitting_coefficient_α_eV_Å": 0}, "ground_state": {"method": "r²SCAN", "program": "dft", "energy_above_hull_meV_per_atom": 189, "magnetic_order": "none"}, "notes_on_the_results": {"notes": ["Without the coupling, neither edge is a threefold level that lies clear of the other bands, so no split-off energy is given."]}, "run_times": {"this_property": ["r²SCAN+SOC single point with band energies (16 atoms, 24 k-points, with a search for the band edges over many further k-points): 19 s on 16 vCPUs (AMD EPYC)."]}}